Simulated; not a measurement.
{"formula": "NbNiGa", "space_group": "P-6m2", "property": "orbital make-up of the electronic states", "method": {"name": "r²SCAN, with Löwdin's projections of the states", "program": "our DFT code", "known_error": "In our tests on 61 crystals, our DFT code and VASP agreed within 0.05 eV on a centre and 1 point on a share nine times in ten, but another choice of orbitals often changes a share by 10 to 60% of itself, and typically moves a centre by 0.1 eV, or by 0.3 for an early metal's d and 0.7 for a metal's p."}, "notes": ["Our DFT code projects the states on free atoms' orbitals, made orthogonal by Löwdin's method, and our own script averages over energy, so counts and shares are approximate.", "A shell's centre is the mean energy of the middle 80% of its filled states, over all its element's atoms, and its marks are the means around their 10% and 90% points. Its count includes its share of the bonds, so a formally empty shell has one too.", "Energies are from the Fermi level, and states are counted down to −12 eV, or −17 for Nb 4d, Ga 4s and Ga 4p. A shell may have gaps between its marks, so its centre is a mean and needn't be a level. Weight in a distant band can pull a mark far out, and the centre too.", "Densities of states are of both spins, and are converged to about 5%, except beside narrow peaks and in dips. Those at the Fermi level are averaged over about 0.1 eV, so beside a steep edge they take in its tail.", "The rest of the states lies in shells that aren't named, such as most elements' outer s, or in no orbital, as between the atoms. Most metals' empty p shells aren't projected on, so their neighbours' counts and shares take in part of that weight."], "caution": "The crystal's structure or ground state is in some doubt; see the notes after the results.", "structure": {"cell": {"a": 4.153, "c": 2.86}, "sites": [["Nb", "1a", 0, 0, 0], ["Ni", "1d", "1/3", "2/3", 0.5], ["Ga", "1f", "2/3", "1/3", 0.5]], "relaxed_in": "r²SCAN", "starting_structure": "a calculated one from the Alexandria database"}, "values": {"filled_shells": {"Nb 4d": {"electrons_per_atom": 4.3, "centre_eV": -2.41, "lower_mark_eV": -5.6, "upper_mark_eV": -0.4}, "Ni 3d": {"electrons_per_atom": 8.8, "centre_eV": -2.23, "lower_mark_eV": -3.5, "upper_mark_eV": -1.0}, "Ga 4s": {"electrons_per_atom": 1.1, "centre_eV": -7.18, "lower_mark_eV": -9.2, "upper_mark_eV": -2.5}, "Ga 4p": {"electrons_per_atom": 2.4, "centre_eV": -3.21, "lower_mark_eV": -6.5, "upper_mark_eV": -0.7}}, "states_at_the_fermi_level_per_eV_per_atom": 0.51, "mean_states_per_eV_per_atom_in_ranges_from_the_fermi_level": {"−1.5 to 0 eV": 0.84, "−0.3 to 0 eV": 0.76, "0 to 0.3 eV": 0.37, "0 to 1.5 eV": 0.67}, "shares_at_the_fermi_level_percent": {"Nb 4d": 49, "Ni 3d": 33, "Ga 4p": 12, "Ga 4s": 1, "the rest": 5}, "states_at_the_fermi_level_per_eV_per_atom_of_its_element": {"Nb 4d": 0.74, "Ni 3d": 0.51, "Ga 4s": 0.02, "Ga 4p": 0.18}}, "ground_state": {"method": "r²SCAN", "program": "our DFT code", "energy_above_hull_meV_per_atom": 83, "magnetic_order": "antiferromagnetic", "kind_of_order_is_decided_in_this_method": false}, "notes_on_the_results": {"notes": ["Within 1.5 eV of the Fermi level the density of states, per eV and atom and averaged over about 0.1 eV, is highest (1.44) at the lower end of that range. Within 1.5 eV of the Fermi level it is lowest (0.36) at +0.15 eV.", "The remaining notes are on the crystal's structure and ground state.", "The crystal lies 83 meV per atom above another structure of this formula, one from Alexandria in space group F-43m.", "The magnetic order is undecided, since the lowest states are too close to rank with confidence. DFT often gives a metal weak moments that the real one lacks, so this one's may not be real."]}, "run_times": {"this_property": ["Our DFT code, r²SCAN single point with density of states (6 atoms, 540 k-points, 3,312-point k-mesh for the density of states, spin-polarised): 82 s on 16 vCPUs (Intel Xeon)."]}}